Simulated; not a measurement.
{"material": "amorphous SiO₂/largely crystalline HfO₂ with an oxide layer of 50% V and 50% Y, at 3.6×10¹⁴ cations/cm²", "family": "thinner and thicker dipole layers between amorphous silica and largely crystalline hafnia", "design": {"dopant": "V", "codopant": "Y", "share": 50, "cations": 4}, "added_cations_1e14_per_cm2": {"V": 1.81, "Y": 1.81}, "method": "Learned potentials made this structure. NEP89 quenched the two films, and PET-MAD relaxed them, and then, with every mass set to 25 u, melted the middle of the stack at 5000 K, held it at 3200 K for 4.5 ps, cooled it to 1400 K in 9 ps and then to 100 K, and relaxed it. r²SCAN at 500 eV (PAW, Γ point, dipole correction) then relaxed it for up to 12 steps, towards 0.12 eV/Å. Atoms tagged 0 stayed where the potentials put them, and those tagged 2 moved as one body. The undoped stacks' and crystalline oxides' values were calculated beforehand in the DFT code, with the same PAW files. A threshold shift is the vacuum step of a blank, which is the same stack with a layer of HfO₂, less this stack's. The blank's layer has as many cations as this one. What HSE06 adds to the blank is taken from a blank with eight. No cell was tested for whether bonds still join the silica to the hafnia.", "check_against_measurements": "At this dose the method failed its check. With La, Al and Y, mean shifts from the blank were 0.165 V off, where predicting no shift gives 0.166, though the three came out in the measured order. From the stack with no layer, which wasn't the check's zero, they were 0.05 V off. The measured values were interpolated or scaled from other doses, and the other elements and quantities are unchecked at this one. No measured shift was compared for V. Measured with Y alone, in other stacks: −0.14 V for 0.1 nm of its oxide, and −0.22 V for 0.7 nm (Zheng et al., IEEE Transactions on Electron Devices, 2022).", "limits": "There is no silicon channel, gate metal or fixed charge, and the layer was put at the interface by hand. The potentials have no explicit long-range electrostatics. PET-MAD's energies favour large dipoles more than r²SCAN's do, so it probably exaggerates differences between layers. The slab's free faces can set its gap. The melt's height is fixed by an assumed volume for each oxide, which the added thickness mostly repeats.", "note": "This is one small glass. Its step scatters from glass to glass by 0.6 to 1.2 V, depending on the layer, so only the mean of many is a prediction. A state's shares are as the DFT code divides it among the atoms, and another division would give other shares.", "zero_of_the_shifts": "The blank only adds HfO₂ to HfO₂, which should shift nothing, yet its vacuum step lies 0.21 ± 0.05 V from that of the stack with no layer, for an unknown cause. So the zero of these shifts is unsure by about that much, and those from the blank were mostly more negative than the measured ones. This layer's mean shift is negative from the blank and positive from the stack with no layer, so the calculation doesn't show which way it moves a threshold.", "threshold_shift_of_all_cells_V": {"mean": -0.202, "standard_error": 0.075, "cells": 128, "mean_from_the_stack_with_no_layer": 0.011}, "r2SCAN": {"vacuum_step_hafnia_less_silica_eV": -1.478, "slab_gap_eV": 2.384, "highest_filled_state_shares": {"O": 0.93, "Si": 0.01, "Hf": 0.04, "V": 0.0, "Y": 0.01}, "lowest_empty_state_shares": {"O": 0.26, "Si": 0.0, "Hf": 0.03, "V": 0.71, "Y": 0.0}, "threshold_shift_V": -0.374, "largest_force_left_eV_per_angstrom": 0.1, "dopants": {"V": {"effective_coordination_number": 3.74, "oxygen_bond_angstrom": 1.71, "share_of_its_oxygens_on_Si": 0.12, "share_of_its_oxygens_on_Hf": 0.62}, "Y": {"effective_coordination_number": 4.05, "oxygen_bond_angstrom": 2.173, "share_of_its_oxygens_on_Si": 0.44, "share_of_its_oxygens_on_Hf": 0.67}}, "Si_O_Si_bridges": 45, "oxygens_on_one_Si": 6, "O_O_bonds": 0}, "structure_from_the_learned_potentials": {"cell_angstrom": [10.5, 10.5, 28.0], "elements": "O O O O Si O Si O O O O O Si O O Si Si Si O Si Si O O O Si O Si O O Si O O O Si O O O O O Si Si O O Si O O O O O Si Si O O O O O O Si Si O Si O O O Si Si O O Si O O Si O O Hf Hf O O O O O O O O O Hf Hf O Hf O Hf Hf Hf Hf O O Hf O Hf O O O O O O O O Hf Hf O Hf Hf Hf O O O Hf O O O O O O Hf O Hf O O O O O O Hf Hf O O O Hf O O O O Hf Hf O V O O O O O O Y V Y O", "tags": "101100001101111010111001000011101101111100010001011101000000111001010010112112121122211212111222212212111212222211222221211211111212212111122212111111111111", "positions_angstrom": [[3.81, 8.898, 9.742], [8.443, 6.073, 7.827], [8.229, 3.536, 11.695], [3.947, 0.995, 10.358], [9.724, 2.888, 8.309], [2.887, 0.908, 8.013], [4.263, 3.494, 6.981], [10.034, 6.24, 5.818], [0.631, 9.279, 10.209], [2.55, 9.662, 11.888], [4.219, 4.968, 6.314], [10.085, 6.592, 10.094], [3.168, 1.947, 9.304], [5.526, 6.889, 13.369], [1.953, 9.825, 16.87], [7.697, 0.242, 5.838], [1.297, 3.113, 11.553], [8.454, 5.959, 6.194], [7.755, 1.113, 11.523], [4.913, 6.076, 12.116], [7.5, 4.953, 11.699], [3.634, 6.554, 8.176], [2.22, 6.694, 6.012], [10.402, 2.24, 11.74], [1.938, 1.7, 6.927], [7.77, 4.581, 5.604], [6.352, 8.117, 6.098], [4.83, 7.526, 5.954], [7.779, 5.522, 10.2], [6.945, 10.196, 11.542], [0.892, 4.748, 11.447], [3.028, 2.708, 6.225], [8.918, 8.745, 8.869], [9.066, 5.651, 9.246], [8.655, 2.882, 7.121], [9.089, 2.016, 9.517], [8.065, 5.866, 12.913], [5.876, 4.787, 11.805], [1.934, 2.612, 10.121], [8.893, 2.202, 11.125], [7.491, 9.409, 8.481], [9.236, 10.458, 5.395], [0.541, 7.594, 7.912], [0.992, 9.142, 11.807], [6.641, 9.567, 5.366], [3.904, 3.24, 8.573], [10.012, 4.357, 8.943], [6.914, 9.727, 9.968], [6.643, 8.289, 7.681], [3.643, 7.27, 9.644], [0.912, 6.283, 10.968], [7.817, 9.537, 12.802], [7.672, 0.173, 7.473], [10.438, 9.873, 12.828], [0.144, 10.117, 7.68], [0.609, 8.67, 5.511], [5.844, 3.1, 6.81], [0.024, 8.908, 8.76], [0.727, 7.261, 6.312], [7.322, 1.73, 5.286], [9.07, 10.029, 13.815], [2.226, 6.763, 10.217], [4.79, 6.788, 10.672], [1.306, 0.767, 5.755], [0.179, 10.134, 6.049], [3.917, 9.988, 10.98], [0.671, 2.4, 7.728], [9.241, 8.783, 14.911], [3.73, 6.478, 6.578], [7.495, 7.1, 5.552], [5.325, 10.013, 11.864], [7.357, 3.101, 6.193], [7.508, 5.044, 18.828], [10.265, 1.817, 19.114], [7.436, 7.011, 22.286], [1.098, 3.455, 18.524], [3.596, 5.246, 15.255], [8.584, 1.761, 22.714], [3.437, 5.552, 12.609], [8.91, 3.512, 20.901], [5.08, 1.751, 19.014], [8.205, 7.152, 17.971], [3.333, 5.258, 22.711], [0.936, 3.508, 20.708], [0.897, 8.76, 22.666], [0.828, 0.123, 18.608], [8.951, 5.245, 17.375], [8.585, 8.759, 22.714], [6.511, 3.329, 18.473], [6.184, 3.513, 20.701], [3.766, 1.935, 17.189], [6.128, 10.432, 18.539], [1.152, 6.965, 18.584], [7.436, 3.511, 22.287], [3.339, 8.765, 22.71], [6.143, 8.762, 22.655], [4.775, 8.763, 21.18], [10.23, 3.417, 16.992], [10.027, 8.762, 21.191], [3.338, 1.762, 22.71], [10.296, 5.274, 19.005], [3.655, 3.511, 20.893], [7.476, 1.509, 18.067], [8.349, 5.995, 15.548], [10.287, 8.746, 18.936], [3.66, 7.012, 20.901], [5.992, 4.077, 14.426], [4.775, 1.763, 21.18], [7.439, 0.01, 22.287], [0.894, 1.763, 22.668], [10.027, 1.762, 21.193], [2.189, 3.51, 22.29], [6.337, 6.85, 18.568], [2.205, 1.6, 18.509], [8.908, 7.014, 20.895], [6.139, 5.262, 22.658], [2.189, 7.011, 22.291], [6.186, 7.01, 20.699], [0.938, 7.014, 20.707], [4.956, 5.352, 19.056], [3.659, 0.014, 20.894], [7.765, 3.596, 16.789], [5.22, 8.595, 19.03], [2.193, 0.011, 22.292], [2.619, 7.739, 14.407], [3.78, 5.225, 17.34], [7.353, 9.44, 17.375], [0.009, 6.951, 16.921], [2.254, 5.29, 18.744], [0.891, 5.266, 22.659], [1.016, 5.576, 14.269], [8.581, 5.264, 22.71], [4.772, 5.261, 21.182], [6.429, 5.833, 14.835], [6.143, 1.764, 22.654], [2.975, 7.294, 17.318], [9.896, 0.147, 17.136], [9.167, 8.682, 17.055], [2.524, 3.578, 17.048], [8.912, 0.011, 20.901], [0.937, 0.01, 20.711], [6.186, 0.01, 20.701], [8.9, 1.872, 16.59], [10.023, 5.264, 21.186], [3.844, 1.701, 15.307], [2.599, 6.17, 14.129], [4.445, 10.34, 17.357], [5.033, 3.55, 17.167], [5.633, 6.346, 16.711], [0.749, 7.486, 12.162], [2.385, 8.972, 19.117], [2.332, 2.878, 12.718], [9.731, 6.729, 14.055], [3.199, 9.022, 17.628], [4.009, 3.283, 13.977], [8.862, 0.898, 14.703]]}, "structure_after_r2SCAN": {"cell_angstrom": [10.5, 10.5, 28.0], "elements": "O O O O Si O Si O O O O O Si O O Si Si Si O Si Si O O O Si O Si O O Si O O O Si O O O O O Si Si O O Si O O O O O Si Si O O O O O O Si Si O Si O O O Si Si O O Si O O Si O O Hf Hf O O O O O O O O O Hf Hf O Hf O Hf Hf Hf Hf O O Hf O Hf O O O O O O O O Hf Hf O Hf Hf Hf O O O Hf O O O O O O Hf O Hf O O O O O O Hf Hf O O O Hf O O O O Hf Hf O V O O O O O O Y V Y O", "tags": "101100001101111010111001000011101101111100010001011101000000111001010010112112121122211212111222212212111212222211222221211211111212212111122212111111111111", "positions_angstrom": [[3.786, 8.877, 9.726], [8.443, 6.073, 7.827], [8.073, 3.293, 11.432], [3.903, 0.97, 10.39], [9.724, 2.888, 8.309], [2.887, 0.908, 8.013], [4.263, 3.494, 6.981], [10.034, 6.24, 5.818], [0.689, 9.187, 10.199], [2.572, 9.55, 11.908], [4.219, 4.968, 6.314], [10.056, 6.562, 10.109], [3.164, 1.937, 9.301], [5.445, 6.402, 13.321], [2.066, 8.866, 16.469], [7.697, 0.242, 5.838], [1.273, 3.031, 11.527], [8.454, 5.959, 6.194], [7.911, 0.829, 11.531], [4.829, 5.821, 11.958], [7.373, 4.707, 11.483], [3.634, 6.554, 8.176], [2.22, 6.694, 6.012], [10.381, 2.178, 11.743], [1.938, 1.7, 6.927], [7.77, 4.581, 5.604], [6.352, 8.117, 6.098], [4.83, 7.526, 5.954], [7.733, 5.45, 10.104], [6.952, 10.008, 11.508], [0.811, 4.659, 11.402], [3.028, 2.708, 6.225], [8.918, 8.776, 8.918], [9.058, 5.636, 9.23], [8.655, 2.882, 7.121], [9.171, 1.892, 9.459], [7.944, 5.504, 12.77], [5.756, 4.555, 11.49], [1.906, 2.59, 10.082], [8.917, 2.004, 11.059], [7.491, 9.409, 8.481], [9.236, 10.458, 5.395], [0.541, 7.594, 7.912], [1.032, 8.969, 11.79], [6.641, 9.567, 5.366], [3.904, 3.24, 8.573], [10.012, 4.357, 8.943], [6.809, 9.669, 9.919], [6.643, 8.289, 7.681], [3.637, 7.249, 9.633], [0.924, 6.192, 10.903], [7.781, 9.137, 12.638], [7.672, 0.173, 7.473], [10.428, 9.639, 12.768], [0.144, 10.117, 7.68], [0.609, 8.67, 5.511], [5.844, 3.1, 6.81], [0.024, 8.908, 8.76], [0.727, 7.261, 6.312], [7.322, 1.73, 5.286], [9.045, 9.464, 13.685], [2.214, 6.684, 10.135], [4.788, 6.777, 10.655], [1.306, 0.767, 5.755], [0.179, 10.134, 6.049], [3.908, 9.936, 10.98], [0.671, 2.4, 7.728], [9.255, 8.078, 14.591], [3.73, 6.478, 6.578], [7.495, 7.1, 5.552], [5.32, 9.985, 11.864], [7.357, 3.101, 6.193], [7.609, 4.149, 18.515], [10.33, 0.884, 18.661], [7.535, 6.057, 21.901], [1.24, 2.555, 18.138], [3.699, 4.42, 14.897], [8.683, 0.807, 22.329], [3.328, 5.293, 12.274], [9.009, 2.558, 20.516], [5.124, 0.833, 18.617], [8.307, 6.269, 17.703], [3.432, 4.303, 22.327], [1.035, 2.554, 20.323], [0.996, 7.806, 22.282], [0.979, -0.835, 18.225], [9.036, 4.352, 17.053], [8.684, 7.805, 22.329], [6.555, 2.457, 18.125], [6.283, 2.559, 20.317], [3.869, 1.006, 16.757], [6.197, 9.519, 18.174], [1.254, 6.045, 18.208], [7.535, 2.557, 21.903], [3.438, 7.81, 22.326], [6.242, 7.808, 22.27], [4.874, 7.809, 20.796], [10.365, 2.61, 16.668], [10.126, 7.807, 20.807], [3.438, 0.807, 22.325], [10.414, 4.382, 18.641], [3.754, 2.557, 20.508], [7.558, 0.621, 17.898], [8.429, 5.216, 15.288], [10.406, 7.802, 18.591], [3.759, 6.058, 20.516], [6.121, 3.422, 13.98], [4.874, 0.809, 20.796], [7.538, -0.944, 21.902], [0.994, 0.808, 22.284], [10.126, 0.808, 20.808], [2.288, 2.556, 21.906], [6.447, 5.93, 18.23], [2.296, 0.677, 18.08], [9.007, 6.06, 20.511], [6.238, 4.308, 22.273], [2.288, 6.057, 21.907], [6.285, 6.056, 20.315], [1.037, 6.06, 20.322], [5.083, 4.345, 18.676], [3.758, -0.94, 20.509], [7.881, 2.69, 16.532], [5.301, 7.67, 18.654], [2.292, -0.944, 21.908], [2.637, 6.992, 14.39], [3.891, 4.294, 16.964], [7.451, 8.572, 17.026], [0.107, 6.102, 16.548], [2.369, 4.353, 18.374], [0.99, 4.311, 22.274], [1.047, 4.876, 14.093], [8.68, 4.31, 22.326], [4.872, 4.306, 20.798], [6.514, 5.161, 14.513], [6.242, 0.81, 22.27], [3.074, 6.342, 16.986], [10.053, -0.831, 16.8], [9.249, 7.784, 16.736], [2.646, 2.658, 16.646], [9.011, -0.943, 20.517], [1.036, -0.944, 20.327], [6.286, -0.944, 20.316], [9.07, 0.998, 16.552], [10.122, 4.31, 20.802], [3.967, 0.811, 14.87], [2.627, 5.461, 13.938], [4.543, 9.413, 16.947], [5.144, 2.613, 16.712], [5.714, 5.472, 16.403], [0.82, 7.318, 12.145], [2.516, 8.072, 18.73], [2.332, 2.724, 12.654], [9.806, 6.044, 13.839], [3.318, 8.081, 17.226], [4.191, 2.487, 13.679], [8.81, 0.222, 14.675]]}, "run_times": ["melt and quench of 2 cells with the learned potential PET-MAD, 64 runs (156 atoms): 1,928 to 7,287 s each on 4 vCPUs (AMD EPYC, Intel Xeon).", "r²SCAN relaxation, 128 runs (156 atoms): 80 to 894 s each on 16 vCPUs (AMD EPYC, Intel Xeon).", "HSE06 single point, 4 runs (156 atoms): 507 to 569 s each on 16 vCPUs (AMD EPYC)."]}